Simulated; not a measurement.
{"formula": "IrPtAg", "space_group": "P4/nmm", "property": "Bader charges", "method": {"name": "r²SCAN, with Bader's analysis of the density", "program": "our DFT code", "known_error": "In our tests on over 100 crystals, our DFT code's and VASP's mean charges of an element differed by 0.01 e in the median, and by about 0.3 e at most, in perchlorates, where our DFT code's match a calculation with all the electrons."}, "notes": ["A Bader charge is not an oxidation state: in a salt it's usually smaller, and in an alloy it also counts how the atoms share the space.", "Our own script averages the atoms' charges, and gives any maximum of the density on a bond between two like atoms of a non-metal or metalloid to those atoms.", "Electrons between the atoms, as in an electride, count as an atom's unless the density has a maximum there.", "The values leave out spin–orbit coupling."], "structure": {"origin_choice": 2, "cell": {"a": 2.766, "c": 12.12}, "sites": [["Ir", "2c", 0.25, 0.25, 0.0743], ["Pt", "2c", 0.25, 0.25, 0.7653], ["Ag", "2c", 0.25, 0.25, 0.4105]], "relaxed_in": "r²SCAN", "starting_structure": "a calculated one from the Alexandria database"}, "values": {"mean_charges_e": {"Ir": 0.1, "Pt": -0.23, "Ag": 0.12}, "mean_basin_volumes_Å3": {"Ir": 14.2, "Pt": 16.5, "Ag": 15.6}}, "ground_state": {"method": "r²SCAN", "program": "our DFT code", "energy_above_hull_meV_per_atom": 57, "magnetic_order": "none"}, "run_times": {"this_property": ["Our DFT code, r²SCAN single point with Bader charges (6 atoms, 900 k-points): 18 s on 4 vCPUs (AMD EPYC)."]}}